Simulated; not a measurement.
{"formula": "Sr2LaSe3", "space_group": "C2/m", "property": "optical response and colour of a metal", "method": {"name": "r²SCAN+rVV10", "program": "dft", "known_error": "In our tests on 21 metals, its reflectance near 633 nm missed the measured one by 4 percentage points in the median, but by 19 to 28 in copper, TiN and AuAl₂, and in an earlier test by 38 in VN."}, "notes": ["The spectrum is that of independent particles, without local fields or spin–orbit coupling. The free electrons' damping isn't calculated, but taken as 0.1 eV. The transitions between bands are smeared by 0.1 eV, and their lifetimes, which would smooth peaks and dips, are left out.", "A reflectance is a flat surface's at normal incidence, and the colour is that of its mirror reflection in daylight. They and ε are means over polarisations. The film is free-standing and has that mean ε, and the sunlight is AM1.5G. The sphere is far smaller than the wavelength, and a value for a range is a mean over photon energy. The dip is the lowest clear local minimum from 390 to 750 nm, and its place is only rough.", "r²SCAN+rVV10 misplaces the f levels of La, so the transitions from or to them are unreliable.", "The lowest plasmon is taken as the first energy at which ε₁ rises through zero with an ε₂ under 2, or under 5 if that zero is sharp. The strongest peak of energy loss can lie far higher."], "values": {"unscreened_plasma_energy_of_free_electrons_eV": 3.41, "least_unscreened_plasma_energy_over_polarisations_eV": 3.34, "polarisation_of_plasmon_and_onset": "none, as they are those of the mean ε", "lowest_plasmon_eV": 1.41, "interband_onset_eV": 1.35, "width_of_clear_window_above_plasmon_eV": 0.0, "reflectance_percent": {"450 nm": 13, "550 nm": 8, "633 nm": 8, "650 nm": 8}, "permittivity_at_633_nm": {"ε1": 2.3, "ε2": 1.3}, "dip_in_reflectance": {"wavelength_nm": 750, "reflectance_percent": 7}, "interband_ε2": {"0.5 eV": 0.53, "0.75 eV": 0.75, "1 eV": 0.64, "1.25 eV": 0.65, "1.5 eV": 1.2, "2 eV": 1.1, "3 eV": 0.39, "5 eV": 6.2}, "colour_CIELAB": {"L*": 35, "a*": 3, "b*": -13, "C*": 13}, "sunlight_absorbed_by_an_opaque_piece_percent": 69, "daylight_through_a_10_nm_film_percent": 90, "width_of_hyperbolic_range_eV": 0.0, "absorption_of_a_small_sphere_in_water_um2_per_um3": {"400 to 700 nm": 4.2, "700 to 1350 nm": 26}, "mean_interband_ε2_from_800_to_2500_nm": 0.76}, "structure": {"cell": {"a": 7.541, "b": 13.072, "c": 7.572, "beta": 109.4}, "sites": [["Sr", "2a", 0, 0, 0], ["Sr", "2d", 0, 0.5, 0.5], ["Sr", "4g", 0, 0.3342, 0], ["La", "4h", 0, 0.1668, 0.5], ["Se", "4i", 0.2456, 0, 0.7458], ["Se", "8j", 0.2497, 0.168, 0.2532]], "relaxed_in": "r²SCAN+rVV10", "starting_structure": "a calculated one from the Alexandria database"}, "ground_state": {"method": "r²SCAN+rVV10", "program": "dft", "energy_above_hull_meV_per_atom": 46, "magnetic_order": "none"}, "notes_on_the_results": {"notes": ["The free electrons' plasma energy is 3.41 eV (3.5 along b, 3.4 along a and 3.3 perpendicular to the ab plane). With the transitions between bands, the lowest plasmon lies at 1.41 eV, where the mean ε₁ rises through zero and ε₂, with the free electrons' part, is 1.6.", "Up to 8 eV, the mean ε₂ of the transitions between bands has local peaks of 0.79 at 0.8 eV, 1.2 at 1.8 eV and 7.6 at 6.8 eV. It first reaches 1 at 1.35 eV. It is over 1 at the plasmon, so no clear window, in which it would stay under 1, opens there.", "Between 0.5 and 5 eV, a small sphere of it in water absorbs with its most prominent peak at 1.13 eV, where its cross-section for each volume is 92 μm² per μm³ and ε is −3.7 + 1.2i for the polarisation that absorbs most. The sphere's plasmon needs ε₁ near −3.5 and a small ε₂.", "From 1.38 eV to 1.46 eV, ε₁ is negative for one polarisation and positive for another. But to count as hyperbolic it has to be larger in size than ε₂ in both, and no such range is 0.05 eV wide. Within that stretch it comes nearest at 1.43 eV, where ε is −0.20 + 1.1i nearly perpendicular to the ab plane and 0.27 + 1.8i at 9° from a."]}, "run_times": {"this_property": ["r²SCAN+rVV10 single point with independent-particle optics (12 atoms, 192 k-points, 48-point k-mesh for the optics, 221 bands, k·p interpolation between the k-points): 97 s on 16 vCPUs (Intel Xeon)."]}}